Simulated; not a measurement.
{"film": "amorphous In–Ga–Zn oxide (In:Ga:Zn = 5:1:6)", "defect": "one added H", "method": "Plane-wave PAW DFT in VASP 6.6.1, with the potentials In_d, Ga_d_GW, Zn, O and H, at 450 eV, in a periodic amorphous cell of about 72 metal atoms, made self-consistent at the one k-point (¼, ¼, ¼). Each run begins with a rough one in PBEsol, which in a charged cell gives a BRMIX warning, as it starts from neutral atoms. Every run is a single point at a structure that r²SCAN relaxed in our DFT code, in a cell that a learned potential had quenched. A defect's structure is a minimum from a search about one site. It needn't be the lowest there, nor its charge the stable one. The cell has one defect for about 100 O, and a uniform background cancels any charge. Its O are matched to the perfect film's by the least movement, which also names any vacant site, and a distance from the defect is from the nearest of that site and its H. r²SCAN and LAK are meta-GGAs, and HSE06 is a screened hybrid. A quadrupole coupling, as NMR sees it, is C_Q = eQV_zz/h, where V_zz is the largest principal value in size of the electric field gradient at the nucleus, with the atoms at rest and no spin. η is that tensor's asymmetry, from 0 to 1, and near 1 the sign of C_Q means little. Q is 2.85783 for ²H, −25.58 for ¹⁷O, 772 for ¹¹⁵In, 107 for ⁷¹Ga and 122 for ⁶⁷Zn, in mb (Pyykkö, Mol. Phys. 116, 1328, 2018), the last good to 8%. The cores are frozen, so their polarisation is left out. The atoms described are any H, any hydroxyl's O, the nearest metal to any H on metal and, where electrons are trapped, the nearby metal or pair of metals whose spheres gain most s electrons in r²SCAN. Beside an H, those must also match the metals that hold the electrons in our DFT code. If that leaves no O or no metal, the most changed one is added, which is that within 4 Å whose 1s level the defect moves most, up or down. In, Ga and Zn count as bonded to O within 2.65, 2.35 and 2.5 Å, and to H within 2.45, 2.2 and 2.25, and H to O within 1.3.", "film's_making": "The film is modelled by 7 cubic, periodic and stoichiometric cells of 162 atoms, with no surface and no hydrogen of their own. A learned potential cooled each from a melt, at 10 K/ps from 1,900 to 700 K, at no pressure. 1 more of this film's cells was dropped for beginning to crystallise. r²SCAN relaxed the cells to zero pressure, though a cube keeps a shear stress of about 1 GPa, and aged them: it put a vacancy (neutral, and +2) or a proton at each O, or a hydride beside each metal atom, relaxed, undid that and relaxed again, and kept any form that was over 0.04 eV lower with no O–O or metal–metal bond. A wider search can still find lower ones. A sputtered or ALD film isn't made so, and its structure may differ.", "known_errors": "Against PySCF's r²SCAN with all electrons in 11 small molecules, the gradients at In, Ga and Zn were on average 10 to 12% too small with the usual potentials, and 2 to 4% with semicore ones, which free the next s and p shells. With either they were about 4% too small at O, and 3% too large at H. In four cells of amorphous InGaZnO₄, semicore potentials raised In's by 10%, Ga's by 9% and Zn's by 4%. No value here is corrected for that. In five defects' cells with the usual potentials, a cutoff of 600 eV or four k-points moved an element's in r²SCAN by under 1% on average. No larger cell was tried, and no second code has repeated a film.", "lab_check": "Against seven measured couplings of Zn, Ga and O in crystalline oxides and hydroxides, r²SCAN's median miss was 20%, which misses our bar of 15%, LAK's 20% and HSE06's 18%. r²SCAN's were 20 to 26% too small at three Ga, 43% at the one Zn, and up to 17% too large at three O. With semicore potentials, which we tried afterwards, its median miss was 18%. We found none at In or H, or in a film.", "series": "Quadrupole couplings: added H atoms in amorphous In–Ga–Zn oxide (In:Ga:Zn = 5:1:6)", "cell": {"name": "cell 1, site 103", "atoms_with_no_defect": "In30 Ga6 Zn36 O90", "side_Å": 12.66, "film's_density_g/cm³": 6.14}, "charge": "−1", "hydrogen_is": "a hydroxyl", "atoms_within_4_Å_of_the_defect_or_described_below,_by_their_numbers_in_this_cell,_xyz_in_Å": "H 162: 0.00 0.00 0.00; O 83: -0.44 -0.81 -0.30; O 152: 0.91 1.55 0.68; Zn 41: 0.50 -1.22 -1.90; Zn 49: 1.83 -0.05 1.53; O 79: -2.29 1.35 -0.50; In 2: -0.94 2.40 0.80; In 10: -2.59 -0.52 0.58; O 140: 0.89 -1.64 2.01; O 103: 1.40 0.42 -2.52; In 15: 2.02 1.94 -1.24; O 120: 3.20 0.11 0.04; Zn 63: -0.93 -1.59 2.67; O 145: 1.72 -2.65 -1.17; O 90: -1.88 1.54 2.39; In 20: 0.86 -3.29 0.59; Zn 66: -1.98 1.34 -2.52; O 114: -2.36 -1.55 -2.38; O 161: -1.08 -3.79 -0.34", "about_this_form": ["Its H is bonded as at charge +1, and metals nearby trap the two further electrons. Except in Ga-rich films with no In, such forms nearly always lie over their site's form at +1 in HSE06, even with the Fermi level at the conduction edge.", "The film doesn't go back once this defect is undone, so its changes include a lasting rearrangement."], "nuclei": [{"nucleus": "²H of atom 162", "is": "a hydroxyl's H", "neighbours_(and_how_many_O_each_metal_has)": "nearest O at 0.971 and 1.92 Å; its O has Zn at 1.90 Å (4 O), In at 2.34 Å (4 O)", "C_Q_MHz": {"r²SCAN": 0.274, "LAK": 0.274, "HSE06": 0.276}, "η": {"r²SCAN": 0.07, "LAK": 0.07, "HSE06": 0.06}}, {"nucleus": "¹⁷O of atom 83", "is": "a hydroxyl's O", "neighbours_(and_how_many_O_each_metal_has)": "Zn at 1.90 Å (4 O), In at 2.34 Å (4 O); H at 0.971 Å", "from_the_defect_Å": 0.97, "in_the_perfect_film": "Zn at 1.92 Å (4 O), Zn at 1.93 Å (4 O), In at 2.09 Å (6 O)", "moved_from_there_Å": 2.09, "in_the_perfect_film_in_r²SCAN": {"C_Q_MHz": 3.98, "η": 0.62}, "C_Q_MHz": {"r²SCAN": 6.3, "LAK": -6.6, "HSE06": -6.35}, "η": {"r²SCAN": 0.98, "LAK": 0.89, "HSE06": 0.99}}, {"nucleus": "¹¹⁵In of atom 10", "is": "a metal with a share of the trapped electrons", "neighbours": "O at 2.18, 2.22, 2.24 and 2.34 Å; nearest metal Zn at 2.73 Å", "from_the_defect_Å": 2.71, "in_the_perfect_film": "O at 2.09, 2.14, 2.17, 2.22, 2.27 and 2.32 Å; nearest metal Zn at 3.06 Å", "moved_from_there_Å": 0.93, "s_electrons_gained_in_r²SCAN": 0.13, "in_the_perfect_film_in_r²SCAN": {"C_Q_MHz": 185, "η": 0.36}, "C_Q_MHz": {"r²SCAN": 308, "LAK": -312, "HSE06": 331}, "η": {"r²SCAN": 0.93, "LAK": 1.0, "HSE06": 0.96}}], "other_atoms_within_4_Å": {"columns": "the atom (and its neighbours), its distance from the defect in Å, C_Q in MHz in the perfect film in r²SCAN, the same here in r²SCAN, LAK and HSE06, and η here in r²SCAN", "rows": ["O 152 (In3Zn) 1.92 -2.11 2.42 2.31 2.54 0.98", "Zn 41 (4 O, was 5 O) 2.31 -16.3 23.4 23.9 24.1 0.82", "Zn 49 (4 O) 2.38 -19.8 18.7 19.1 19.2 0.66", "O 79 (In3Zn, was In2Zn2) 2.70 -2.33 2.06 1.92 2.16 0.81", "In 2 (4 O) 2.70 293 282 280 299 0.93", "O 140 (In2Zn2) 2.74 2.00 -2.20 -2.11 -2.17 0.44", "O 103 (In2Zn) 2.91 5.33 -5.10 -4.79 -5.42 0.81", "In 15 (6 O) 3.06 -204 -198 -198 -212 0.37", "O 120 (In2GaZn) 3.20 -2.92 -2.70 -2.61 -2.79 0.93", "Zn 63 (3 O, was 4 O) 3.24 26.9 19.1 19.3 19.4 0.81", "O 145 (In2Zn2) 3.37 1.94 -1.54 -1.46 -1.68 0.55", "O 90 (In2Zn) 3.41 3.85 3.04 2.86 3.18 0.60", "In 20 (6 O, was 5 O) 3.45 331 -331 -329 -349 0.58", "Zn 66 (4 O) 3.47 -17.4 19.5 19.9 20.0 0.88", "O 114 (InGaZn, was InGaZn2) 3.69 -2.23 3.51 3.30 3.64 0.89", "O 161 (InGa2Zn) 3.96 2.67 -2.60 -2.51 -2.77 0.74"]}, "run_times": ["r²SCAN ground state, with core levels and field gradients, in VASP, 2 runs (162 to 163 atoms): 554 to 756 s each on 16 vCPUs (AMD EPYC, Intel Xeon).", "LAK ground state, with core levels and field gradients, in VASP (163 atoms): 752 s on 16 vCPUs (AMD EPYC).", "HSE06 ground state, with core levels and field gradients, in VASP (163 atoms): 2,350 s on 16 vCPUs (AMD EPYC)."]}